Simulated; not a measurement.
{"material": "amorphous Sb₂₃Se₃₉Te₃₈", "nominal_atomic_percent": {"Sb": 23.0, "Se": 39.0, "Te": 38.0}, "how_its_cells_were_made": "A learned potential (a NEP) cooled 6 melts of about 100 atoms (starting temperature 1200 K) at 0.7 K/ps, under 0.3 GPa, and another, PET-MAD, annealed them. VASP, in r²SCAN+rVV10 without spin, then relaxed each glass's atoms and volume at 0 K. The melts were cooled under a load, which was chosen to bring six trial glasses near their measured densities. So fast a quench leaves more disorder than a real glass has, and the composition may really crystallise or unmix.", "cell": "Number 4 of 6. One cell's values scatter about the glass's.", "atoms_in_the_cell": {"Sb": 24, "Se": 40, "Te": 39}, "structure": {"method": "A learned potential's quench, last relaxed in r²SCAN+rVV10 by our DFT code.", "cubic_cell_side_angstrom": 15.141, "positions_angstrom": {"Sb": [[9.5, 11.17, 4.3], [0.27, 11.59, 7.63], [5.0, 3.27, 14.84], [14.93, 10.48, 11.59], [9.89, 4.84, 12.61], [12.71, 7.04, 11.85], [2.01, 13.28, 10.59], [8.18, 11.13, 12.32], [13.75, 8.77, 15.01], [14.16, 0.78, 7.13], [1.94, 3.3, 6.96], [2.51, 13.93, 5.57], [12.19, 8.09, 3.84], [13.61, 11.36, 2.82], [6.12, 6.39, 3.27], [5.4, 6.77, 8.77], [1.32, 1.98, 3.62], [6.64, 6.23, 12.26], [1.56, 1.95, 13.89], [8.18, 13.91, 6.42], [8.28, 7.62, 5.92], [2.6, 9.17, 2.25], [3.1, 8.97, 5.83], [3.28, 7.0, 14.21]], "Se": [[13.57, 4.29, 5.76], [2.79, 12.28, 7.6], [2.22, 6.57, 5.55], [2.21, 10.65, 10.55], [10.75, 9.25, 5.69], [5.67, 11.59, 12.81], [2.26, 6.7, 1.43], [4.64, 9.09, 7.91], [11.43, 2.85, 11.98], [4.42, 2.72, 6.32], [14.36, 9.41, 4.41], [11.46, 6.07, 14.54], [4.05, 3.63, 2.14], [15.07, 10.86, 0.7], [15.13, 13.09, 5.5], [3.0, 4.3, 13.47], [8.29, 7.86, 3.26], [5.73, 6.2, 14.77], [10.58, 8.99, 12.04], [1.49, 0.85, 7.83], [4.83, 8.83, 3.71], [7.65, 11.36, 6.13], [11.57, 9.97, 2.0], [7.32, 14.46, 0.06], [6.17, 5.93, 5.8], [5.77, 3.8, 11.46], [4.7, 7.58, 11.22], [13.91, 3.34, 7.96], [0.5, 8.47, 13.17], [3.83, 0.87, 14.37], [11.07, 13.37, 0.36], [14.7, 13.24, 9.58], [5.51, 15.05, 11.43], [1.67, 1.52, 11.34], [1.26, 12.81, 13.15], [10.0, 13.39, 9.39], [11.28, 5.6, 10.34], [3.85, 9.89, 0.02], [14.07, 1.44, 4.54], [0.47, 3.8, 1.92]], "Te": [[12.05, 10.49, 13.45], [9.84, 5.0, 1.27], [11.04, 0.58, 9.13], [8.84, 4.12, 8.38], [0.73, 6.27, 9.77], [5.85, 1.9, 2.88], [7.87, 3.72, 3.59], [11.44, 12.92, 5.52], [8.11, 2.91, 10.86], [11.5, 11.76, 8.06], [12.64, 6.52, 6.61], [11.01, 0.97, 13.75], [1.11, 14.77, 2.02], [8.68, 12.33, 0.42], [8.73, 3.02, 14.85], [5.61, 12.65, 10.46], [12.55, 14.31, 12.16], [9.73, 1.81, 7.01], [8.23, 8.81, 13.92], [5.28, 1.54, 8.43], [5.49, 14.16, 7.38], [13.62, 8.74, 9.65], [7.75, 10.25, 9.62], [14.4, 2.48, 11.36], [7.73, 0.12, 12.76], [3.83, 12.17, 3.75], [11.83, 3.53, 2.78], [10.07, 5.4, 5.77], [9.77, 1.1, 3.15], [11.81, 14.37, 2.59], [6.34, 9.84, 0.73], [14.68, 14.46, 14.0], [2.85, 4.57, 9.29], [14.95, 5.03, 12.38], [7.73, 14.33, 3.65], [13.58, 2.73, 0.83], [0.45, 7.62, 7.16], [3.77, 14.16, 1.76], [8.23, 7.51, 9.35]]}}, "density": {"method": "The volume that VASP's r²SCAN+rVV10 gave after the learned potential's quench.", "known_error": "It was about 4% under the measured density in 32 chalcogenide glasses and films.", "g_per_cm3": 5.29}, "thermal_conductivity": {"method": "Calculated by the harmonic theory of Allen and Feldman, in r²SCAN+rVV10 without spin, by our plane-wave PAW DFT code. That relaxed the cell's atoms again at its volume, to 0.003 eV/Å, and found its force constants by perturbation theory, at 300 eV and Γ. They were interpolated to 4×4×4 wavevectors, with the long-ranged forces of the Born charges. A mode's diffusivity sums its couplings to the others by the heat flux, and we gave that sum's delta function a Gaussian's standard deviation of 0.28 meV, which is four spacings of the lower half of the modes. The modes have Bose–Einstein statistics, and the structure is frozen at every temperature. Anharmonicity, the long free paths of sound waves, any electrons' heat and a film's interfaces are left out.", "known_error": "It usually reads low, and it failed its check on changes. For about 35 chalcogenide glasses and films at room temperature, it gave a median of about 0.75 of the measured value, and 0.6 to 1.15 for eight in ten. Most bulk selenides read about 0.7, as did Ge₂Sb₂Te₅, the best-measured film, while one laboratory's films and two Te-rich glasses mostly read high. It followed the changes among bulk Ge–Ga–Se glasses, but among like tellurides it did worse than assuming none. Other temperatures are unchecked, and many such glasses soften or crystallise below 600 K.", "cautions": ["Some of these results are doubtful; see the notes after them."], "at_300_k_w_per_m_k": 0.14, "along_x_y_and_z_at_300_k_w_per_m_k": [0.137, 0.142, 0.14], "by_temperature_w_per_m_k": {"100 K": 0.13, "150 K": 0.136, "200 K": 0.138, "250 K": 0.139, "300 K": 0.14, "400 K": 0.14, "500 K": 0.141, "600 K": 0.141}, "notes_on_the_results": {"cautions": ["In this cell, some interpolated modes away from Γ are imaginary, and are left out."]}}, "run_times": ["r²SCAN+rVV10 relaxation, perturbation theory with a field and Allen–Feldman sums in our DFT code (103 atoms): 3,711 s on 16 vCPUs (AMD EPYC)."]}